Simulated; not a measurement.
{"material": "Pd₃B on CdS(0001)", "family": "metallic compounds on III–V and II–VI semiconductors", "design": {"semiconductor": "CdS", "face": "(0001)", "contact": "Pd3B"}, "name": "Pd₃B on CdS(0001)", "semiconductor": "CdS", "semiconductor_face": "(0001)", "contact": "Pd3B", "contact_structure": "relaxed from COD 1511295", "contact_space_group": "Pnma", "spin": "none, so any magnetic order is left out", "terminating_element": null, "segregated_element": null, "method": "Periodic cells of alternating semiconductor and contact, each with two interfaces and its own orientation of the contact, which takes the strain. The learned potential PET-MAD chose each cell's endings and arrangement. Our DFT code then relaxed all but the semiconductor's middle in r²SCAN (PAW, 480 eV). A barrier joins r²SCAN's Fermi level to the bulk's HSE06 band edges through the electrostatic potential in that middle, with spin–orbit coupling in the valence edge. It is the named face's, and the interface energy is the mean of that face's and the opposite one's. The interface energy is against the bulk semiconductor and the strained contact, whose strain energy is the learned potential's, at the chemical potentials given, which are in the middle of any range that is left free, and against the pure element for any added atoms. That with no reservoir has each cell at the potentials that favour it least, of those that the two crystals allow. A relaxation has settled once its forces are under 0.12 eV/Å and the next step promises under 0.03 eV, or once they are under 0.35 eV/Å and two steps have gained under 0.03 eV.", "check_against_measurements": {"summary": "This method failed its comparison with measurements on such contacts. Against 47 published barriers of cleanly laid contacts on III–V crystals, nearly all pure metals and two on an antimony-covered face, it was 0.30 eV off (root mean square), and 0.19 eV too low on average. The difference between two contacts on one crystal was 0.22 eV off, which is worse than the 0.17 eV of predicting none, though the difference between two semiconductors under one metal did beat that. These compounds, the ordered alloys and interface energies are unchecked. So these values are this method's, and aren't known to be a real contact's.", "properties": {}}, "notes": ["on this polar face the barrier is rough, as the potential's slope in the semiconductor's middle is followed in a straight line to the face", "every interface is clean and at 0 K; the search lets the outer 3 to 4 Å of each crystal mix, which for a reactive metal can take up most or all of the contact, as that may be only 11 Å thick", "the search is short and can miss the lowest arrangement, and the barriers have no image lowering or band bending", "the k-mesh is shifted to leave out the zone's centre, so states at a band's very edge aren't sampled; a negative barrier means that the Fermi level lies in the band, and its size is rough", "VASP supplied the band edges' small steps from the k-mesh to the true extrema, and the spin–orbit shift", "the search could add or remove outer atoms, so the element that meets the contact needn't be the one that usually ends this face", "the comparison with measurements above has no II–VI crystal; in a separate one, electron barriers on ZnS, ZnTe and CdTe were nearly 0.4 eV too low"], "caution": "Some of these results are doubtful; see the notes after them.", "electron_barrier_eV": 0.24, "hole_barrier_eV": 1.92, "hse06_band_gap_eV": 2.16, "interface_energy_J_per_m2": 0.89, "interface_energy_with_no_reservoir_J_per_m2": 0.95, "values_are": "means over the cells", "cells_without_a_result": 0, "barrier_standard_error_eV": 0.15, "barrier_standard_error_is": "from these cells' scatter", "chemical_potentials_against_the_elements_eV": {"Cd": -0.81, "S": -0.81, "Pd": -0.18, "B": -0.55}, "cells": [{"contact_face": "(010)", "contact_strains_percent": [0.6, -1.6], "area_angstrom2": 105.4, "formula": "B32Cd56Pd96S56", "electron_barrier_eV": 0.09, "hole_barrier_eV": 2.07, "interface_energy_J_per_m2": 0.89, "rough_electron_barrier_at_the_opposite_face_eV": 0.72, "k_mesh": [4, 4, 1], "largest_force_eV_per_angstrom": 0.062, "relaxation_settled": true, "thickest_mixed_layer_angstrom": 0.0, "contact_atoms": 128, "contact_atoms_over_3.6_angstrom_from_the_semiconductors": 96, "structure_from_the_learned_potential": {"lattice_angstrom": [[-2.085, 10.835, 0.0], [-8.341, -7.223, 0.0], [-3.506, -4.159, 42.512]], "species": ["Pd", "Pd", "Pd", "Pd", "Pd", "Pd", "Pd", "Pd", "B", "Pd", "B", "Pd", "B", "Pd", "B", "Pd", "Pd", "B", "Pd", "B", "B", "Pd", "B", "Pd", "Pd", "Pd", "Pd", "Pd", "Pd", "Pd", "Pd", "Pd", "S", "S", "S", "S", "S", "S", "S", "Cd", "Cd", "Cd", "Cd", "Cd", "Cd", "Cd", "S", "S", "S", "S", "S", "S", "S", "Cd", "Cd", "Cd", "Cd", "Cd", "Cd", "Cd", "S", "S", "S", "S", "S", "S", "S", "Cd", "Cd", "Cd", "Cd", "Cd", "Cd", "Cd", "S", "S", "S", "S", "S", "S", "S", "Cd", "Cd", "Cd", "Cd", "Cd", "Cd", "Cd", "S", "S", "S", "S", "S", "S", "S", "Cd", "Cd", "Cd", "Cd", "Cd", "Cd", "Cd", "S", "S", "S", "S", "S", "S", "S", "Cd", "Cd", "Cd", "Cd", "Cd", "Cd", "Cd", "S", "S", "S", "S", "S", "S", "S", "Cd", "Cd", "Cd", "Cd", "Cd", "Cd", "Cd", "S", "S", "Cd", "S", "S", "S", "S", "S", "Cd", "Cd", "Cd", "Cd", "Cd", "Cd", "Pd", "Pd", "Pd", "Pd", "Pd", "Pd", "Pd", "Pd", "Pd", "Pd", "B", "Pd", "Pd", "B", "Pd", "Pd", "B", "B", "Pd", "Pd", "B", "B", "B", "B", "Pd", "Pd", "Pd", "Pd", "Pd", "Pd", "Pd", "Pd", "Pd", "Pd", "Pd", "Pd", "Pd", "Pd", "Pd", "Pd", "Pd", "Pd", "Pd", "Pd", "Pd", "Pd", "Pd", "Pd", "B", "B", "B", "B", "B", "B", "B", "B", "Pd", "Pd", "Pd", "Pd", "Pd", "Pd", "Pd", "Pd", "Pd", "Pd", "Pd", "Pd", "Pd", "Pd", "Pd", "Pd", "B", "B", "B", "B", "B", "B", "B", "B", "Pd", "Pd", "Pd", "Pd", "Pd", "Pd", "Pd", "Pd", "Pd", "Pd", "Pd", "Pd", "Pd", "Pd", "Pd", "Pd"], "cartesian_positions_angstrom": [[-3.862, -0.727, -17.04], [-5.347, 5.186, -17.042], [-6.385, -2.034, -17.045], [-2.826, 6.493, -17.04], [-9.518, 1.586, -17.032], [-8.039, -4.344, -17.035], [-6.972, 2.87, -17.019], [-2.234, 1.595, -17.017], [-6.897, 4.552, -15.681], [-9.093, 4.148, -15.681], [-7.834, 1.451, -15.667], [-1.788, 4.142, -15.671], [-4.699, -2.141, -15.673], [-4.883, 7.746, -15.673], [-7.905, -2.674, -15.674], [-8.56, -0.66, -15.672], [-5.462, -4.254, -15.674], [-3.699, 5.059, -15.662], [-1.27, -0.647, -15.66], [-2.684, 8.155, -15.656], [-0.59, 1.456, -15.642], [-5.91, 0.518, -15.638], [-3.731, 0.937, -15.634], [-4.441, 2.965, -15.604], [-2.739, 6.448, -14.367], [-8.021, -4.358, -14.367], [-6.357, -1.927, -14.366], [-5.427, 5.299, -14.351], [-9.496, 1.632, -14.321], [-3.707, -0.785, -14.315], [-7.04, 2.891, -14.296], [-2.278, 1.666, -14.264], [-4.096, 2.408, -12.478], [-2.175, -1.147, -12.414], [-8.339, 2.42, -12.248], [-6.21, 6.019, -12.215], [-6.249, -1.195, -12.134], [-2.143, 6.086, -12.126], [-8.402, -4.764, -12.098], [-0.07, -0.001, -11.504], [-6.108, 3.613, -11.454], [-6.223, -3.631, -11.422], [-8.347, -0.003, -11.404], [-4.225, 7.358, -11.394], [-2.21, 3.665, -11.368], [-4.162, 0.12, -11.382], [-2.095, 10.822, -8.934], [-6.254, 3.594, -8.914], [-6.248, -3.633, -8.862], [-8.338, 0.006, -8.851], [-4.184, 7.255, -8.847], [-4.181, 0.013, -8.855], [-2.1, 3.621, -8.832], [-8.344, -4.834, -8.066], [-8.353, 2.419, -8.06], [-6.262, -1.226, -8.055], [-6.247, 6.001, -8.055], [-2.097, 6.043, -8.052], [-2.085, -1.176, -8.042], [-4.185, 2.416, -8.033], [-8.341, -4.816, -5.5], [-2.085, 6.019, -5.5], [-6.256, -1.204, -5.5], [-8.341, 2.408, -5.5], [-2.085, -1.204, -5.5], [-4.17, 2.408, -5.5], [-6.256, 6.019, -5.5], [-6.256, -3.612, -4.666], [-8.341, 0.0, -4.666], [-4.17, 0.0, -4.666], [-6.256, 3.612, -4.666], [0.0, 0.0, -4.666], [-2.085, 3.612, -4.666], [-4.17, 7.223, -4.666], [-6.256, -3.612, -2.112], [-8.341, 0.0, -2.112], [-4.17, 0.0, -2.112], [-6.256, 3.612, -2.112], [0.0, 0.0, -2.112], [-2.085, 3.612, -2.112], [-4.17, 7.223, -2.112], [-8.341, -4.816, -1.277], [-2.085, 6.019, -1.277], [-6.256, -1.204, -1.277], [-8.341, 2.408, -1.277], [-2.085, -1.204, -1.277], [-4.17, 2.408, -1.277], [-6.256, 6.019, -1.277], [-8.341, -4.816, 1.277], [-2.085, 6.019, 1.277], [-6.256, -1.204, 1.277], [-8.341, 2.408, 1.277], [-2.085, -1.204, 1.277], [-4.17, 2.408, 1.277], [-6.256, 6.019, 1.277], [-6.256, -3.612, 2.112], [-8.341, 0.0, 2.112], [-4.17, 0.0, 2.112], [-6.256, 3.612, 2.112], [0.0, 0.0, 2.112], [-2.085, 3.612, 2.112], [-4.17, 7.223, 2.112], [-6.256, -3.612, 4.666], [-8.341, 0.0, 4.666], [-4.17, 0.0, 4.666], [-6.256, 3.612, 4.666], [0.0, 0.0, 4.666], [-2.085, 3.612, 4.666], [-4.17, 7.223, 4.666], [-8.341, -4.816, 5.5], [-2.085, 6.019, 5.5], [-6.256, -1.204, 5.5], [-8.341, 2.408, 5.5], [-2.085, -1.204, 5.5], [-4.17, 2.408, 5.5], [-6.256, 6.019, 5.5], [-8.392, -4.853, 8.033], [-6.235, -1.116, 8.036], [-8.399, 2.284, 8.056], [-4.143, 2.406, 8.056], [-2.093, -1.204, 8.098], [-6.204, 6.05, 8.082], [-2.051, 6.066, 8.114], [-6.295, -3.562, 8.578], [-6.31, 3.56, 8.586], [-2.082, 3.654, 8.845], [-10.404, 3.59, 8.863], [-4.148, 0.016, 8.929], [-4.111, 7.258, 8.977], [-8.289, -0.071, 9.121], [-6.6, -3.546, 11.107], [-6.587, 3.593, 11.158], [-6.559, 6.052, 11.48], [-2.155, 3.674, 11.426], [-10.349, 3.601, 11.446], [-4.321, 0.118, 11.503], [-4.277, 7.332, 11.626], [-8.211, -0.304, 11.673], [-4.489, 2.861, 12.144], [-2.153, -0.739, 12.397], [-8.222, 2.06, 12.425], [-8.307, -4.884, 12.489], [-2.133, 6.017, 12.584], [-5.424, -1.992, 12.672], [-7.282, 4.582, 13.824], [-5.573, 7.02, 13.874], [-2.408, 3.314, 13.883], [-6.878, -0.101, 13.912], [-4.143, 0.895, 13.917], [-9.942, 3.442, 13.924], [-8.273, -2.523, 13.933], [-3.069, 8.222, 13.97], [-6.093, -3.941, 15.132], [-5.076, 3.276, 15.144], [-5.768, 5.301, 15.172], [-3.546, 5.673, 15.214], [-4.626, -1.489, 15.244], [-8.916, 4.811, 15.259], [-7.764, 2.169, 15.256], [-1.961, -0.33, 15.275], [-2.633, 1.682, 15.274], [-5.855, 1.21, 15.276], [-9.299, -0.329, 15.296], [-8.729, -5.09, 15.294], [-9.936, 1.714, 15.323], [-1.619, 4.781, 15.318], [-6.772, -1.926, 15.351], [-4.782, 8.446, 15.359], [-7.254, 4.662, 16.585], [-5.639, 6.954, 16.593], [-2.529, 3.355, 16.606], [-4.17, 1.052, 16.619], [-6.699, -0.229, 16.629], [-9.818, 3.388, 16.636], [-8.307, -2.587, 16.672], [-3.118, 8.254, 16.687], [-5.725, -2.589, 17.728], [-1.567, 1.039, 17.754], [-8.865, 1.043, 17.753], [-4.684, 4.638, 17.732], [-3.216, -1.29, 17.742], [-7.34, -4.914, 17.752], [-6.332, 2.334, 17.729], [-2.159, 5.917, 17.756], [-7.916, -1.201, 19.125], [-3.751, 2.404, 19.113], [-2.707, 9.636, 19.132], [-6.868, 6.012, 19.103], [-5.286, -0.03, 19.114], [-1.111, 3.568, 19.12], [-8.406, 3.581, 19.117], [-4.246, 7.181, 19.122], [-3.089, 0.384, 19.129], [-7.259, -3.224, 19.109], [-6.208, 3.994, 19.115], [-2.052, 7.608, 19.127], [-4.059, -2.706, 19.124], [-8.229, -6.311, 19.13], [-7.187, 0.916, 19.118], [-3.018, 4.512, 19.131], [-5.731, -2.58, 20.485], [-1.561, 1.038, 20.502], [-8.858, 1.036, 20.497], [-4.689, 4.645, 20.494], [-3.202, -1.285, 20.496], [-7.368, -4.893, 20.502], [-6.327, 2.327, 20.492], [-2.157, 5.938, 20.503], [-6.683, -0.246, 21.611], [-2.516, 3.371, 21.615], [-9.811, 3.37, 21.611], [-5.643, 6.979, 21.61], [-4.156, 1.05, 21.608], [-8.324, -2.563, 21.615], [-7.283, 4.662, 21.609], [-3.113, 8.271, 21.612], [-6.799, -1.911, 22.994], [-2.627, 1.7, 22.984], [-9.927, 1.698, 22.987], [-5.754, 5.311, 22.985], [-5.824, 1.174, 22.983], [-1.653, 4.789, 22.99], [-8.952, 4.793, 22.985], [-4.782, 8.397, 22.984], [-1.967, -0.322, 22.985], [-6.137, -3.926, 22.992], [-5.096, 3.292, 22.988], [-9.264, -0.319, 22.984], [-4.601, -1.494, 22.988], [-0.432, 2.119, 22.99], [-7.727, 2.115, 22.983], [-3.559, 5.729, 22.998], [-4.154, 1.052, 24.357], [-8.322, -2.554, 24.37], [-7.28, 4.666, 24.359], [-3.111, 8.268, 24.362], [-6.683, -0.241, 24.364], [-2.508, 3.37, 24.368], [-9.803, 3.367, 24.358], [-5.65, 6.985, 24.361]]}, "structure_relaxed_in_r2scan": {"lattice_angstrom": [[-2.085, 10.835, 0.0], [-8.341, -7.223, 0.0], [-3.51, -4.159, 42.503]], "species": ["Pd", "Pd", "Pd", "Pd", "Pd", "Pd", "Pd", "Pd", "B", "Pd", "B", "Pd", "B", "Pd", "B", "Pd", "Pd", "B", "Pd", "B", "B", "Pd", "B", "Pd", "Pd", "Pd", "Pd", "Pd", "Pd", "Pd", "Pd", "Pd", "S", "S", "S", "S", "S", "S", "S", "Cd", "Cd", "Cd", "Cd", "Cd", "Cd", "Cd", "S", "S", "S", "S", "S", "S", "S", "Cd", "Cd", "Cd", "Cd", "Cd", "Cd", "Cd", "S", "S", "S", "S", "S", "S", "S", "Cd", "Cd", "Cd", "Cd", "Cd", "Cd", "Cd", "S", "S", "S", "S", "S", "S", "S", "Cd", "Cd", "Cd", "Cd", "Cd", "Cd", "Cd", "S", "S", "S", "S", "S", "S", "S", "Cd", "Cd", "Cd", "Cd", "Cd", "Cd", "Cd", "S", "S", "S", "S", "S", "S", "S", "Cd", "Cd", "Cd", "Cd", "Cd", "Cd", "Cd", "S", "S", "S", "S", "S", "S", "S", "Cd", "Cd", "Cd", "Cd", "Cd", "Cd", "Cd", "S", "S", "Cd", "S", "S", "S", "S", "S", "Cd", "Cd", "Cd", "Cd", "Cd", "Cd", "Pd", "Pd", "Pd", "Pd", "Pd", "Pd", "Pd", "Pd", "Pd", "Pd", "B", "Pd", "Pd", "B", "Pd", "Pd", "B", "B", "Pd", "Pd", "B", "B", "B", "B", "Pd", "Pd", "Pd", "Pd", "Pd", "Pd", "Pd", "Pd", "Pd", "Pd", "Pd", "Pd", "Pd", "Pd", "Pd", "Pd", "Pd", "Pd", "Pd", "Pd", "Pd", "Pd", "Pd", "Pd", "B", "B", "B", "B", "B", "B", "B", "B", "Pd", "Pd", "Pd", "Pd", "Pd", "Pd", "Pd", "Pd", "Pd", "Pd", "Pd", "Pd", "Pd", "Pd", "Pd", "Pd", "B", "B", "B", "B", "B", "B", "B", "B", "Pd", "Pd", "Pd", "Pd", "Pd", "Pd", "Pd", "Pd", "Pd", "Pd", "Pd", "Pd", "Pd", "Pd", "Pd", "Pd"], "cartesian_positions_angstrom": [[-3.837, -0.73, -17.037], [-5.345, 5.21, -17.054], [-6.379, -2.007, -17.062], [-2.802, 6.495, -17.056], [-9.514, 1.611, -17.038], [-8.019, -4.345, -17.044], [-6.946, 2.876, -17.028], [-2.223, 1.598, -17.017], [-6.901, 4.57, -15.702], [-9.103, 4.14, -15.708], [-7.838, 1.45, -15.697], [-1.808, 4.129, -15.699], [-4.705, -2.155, -15.69], [-4.897, 7.732, -15.7], [-7.916, -2.671, -15.721], [-8.579, -0.672, -15.702], [-5.486, -4.254, -15.701], [-3.698, 5.072, -15.694], [-1.284, -0.656, -15.646], [-2.702, 8.169, -15.688], [-0.586, 1.457, -15.651], [-5.925, 0.511, -15.675], [-3.761, 0.953, -15.667], [-4.45, 2.975, -15.635], [-2.75, 6.465, -14.369], [-8.044, -4.345, -14.364], [-6.376, -1.942, -14.372], [-5.41, 5.28, -14.352], [-9.492, 1.605, -14.331], [-3.778, -0.774, -14.305], [-7.04, 2.9, -14.314], [-2.305, 1.661, -14.289], [-4.046, 2.394, -12.451], [-2.154, -1.146, -12.409], [-8.342, 2.414, -12.25], [-6.211, 6.007, -12.205], [-6.206, -1.203, -12.125], [-2.126, 6.1, -12.114], [-8.412, -4.772, -12.08], [-0.065, -0.005, -11.502], [-6.113, 3.591, -11.48], [-6.229, -3.646, -11.434], [-8.313, -0.003, -11.428], [-4.227, 7.355, -11.412], [-2.19, 3.691, -11.357], [-4.128, 0.108, -11.363], [-2.091, 10.821, -8.919], [-6.25, 3.592, -8.92], [-6.251, -3.634, -8.858], [-8.334, 0.003, -8.859], [-4.188, 7.252, -8.849], [-4.177, 0.013, -8.835], [-2.098, 3.628, -8.813], [-8.344, -4.835, -8.07], [-8.346, 2.414, -8.066], [-6.262, -1.227, -8.061], [-6.25, 5.997, -8.065], [-2.095, 6.052, -8.059], [-2.08, -1.184, -8.046], [-4.183, 2.419, -8.039], [-8.341, -4.816, -5.5], [-2.085, 6.019, -5.5], [-6.256, -1.204, -5.5], [-8.341, 2.408, -5.5], [-2.085, -1.204, -5.5], [-4.17, 2.408, -5.5], [-6.256, 6.019, -5.5], [-6.256, -3.612, -4.666], [-8.341, 0.0, -4.666], [-4.17, 0.0, -4.666], [-6.256, 3.612, -4.666], [0.0, 0.0, -4.666], [-2.085, 3.612, -4.666], [-4.17, 7.223, -4.666], [-6.256, -3.612, -2.112], [-8.341, 0.0, -2.112], [-4.17, 0.0, -2.112], [-6.256, 3.612, -2.112], [0.0, 0.0, -2.112], [-2.085, 3.612, -2.112], [-4.17, 7.223, -2.112], [-8.341, -4.816, -1.277], [-2.085, 6.019, -1.277], [-6.256, -1.204, -1.277], [-8.341, 2.408, -1.277], [-2.085, -1.204, -1.277], [-4.17, 2.408, -1.277], [-6.256, 6.019, -1.277], [-8.341, -4.816, 1.277], [-2.085, 6.019, 1.277], [-6.256, -1.204, 1.277], [-8.341, 2.408, 1.277], [-2.085, -1.204, 1.277], [-4.17, 2.408, 1.277], [-6.256, 6.019, 1.277], [-6.256, -3.612, 2.112], [-8.341, 0.0, 2.112], [-4.17, 0.0, 2.112], [-6.256, 3.612, 2.112], [0.0, 0.0, 2.112], [-2.085, 3.612, 2.112], [-4.17, 7.223, 2.112], [-6.256, -3.612, 4.666], [-8.341, 0.0, 4.666], [-4.17, 0.0, 4.666], [-6.256, 3.612, 4.666], [0.0, 0.0, 4.666], [-2.085, 3.612, 4.666], [-4.17, 7.223, 4.666], [-8.341, -4.816, 5.5], [-2.085, 6.019, 5.5], [-6.256, -1.204, 5.5], [-8.341, 2.408, 5.5], [-2.085, -1.204, 5.5], [-4.17, 2.408, 5.5], [-6.256, 6.019, 5.5], [-8.401, -4.841, 8.014], [-6.226, -1.116, 8.022], [-8.397, 2.293, 8.035], [-4.147, 2.406, 8.039], [-2.089, -1.198, 8.079], [-6.208, 6.06, 8.066], [-2.058, 6.075, 8.093], [-6.304, -3.558, 8.598], [-6.306, 3.571, 8.598], [-2.094, 3.665, 8.857], [-10.401, 3.601, 8.869], [-4.14, 0.02, 8.958], [-4.109, 7.27, 9.004], [-8.286, -0.07, 9.103], [-6.594, -3.572, 11.103], [-6.6, 3.57, 11.142], [-6.557, 6.022, 11.552], [-2.207, 3.678, 11.412], [-10.368, 3.609, 11.426], [-4.334, 0.087, 11.506], [-4.263, 7.343, 11.625], [-8.215, -0.299, 11.641], [-4.544, 2.935, 12.282], [-2.16, -0.704, 12.45], [-8.222, 2.043, 12.478], [-8.319, -4.879, 12.518], [-2.12, 6.017, 12.603], [-5.419, -2.029, 12.706], [-7.281, 4.565, 13.874], [-5.572, 6.993, 13.896], [-2.39, 3.315, 13.892], [-6.849, -0.101, 13.918], [-4.143, 0.908, 13.938], [-9.943, 3.437, 13.935], [-8.273, -2.517, 13.973], [-3.088, 8.227, 13.975], [-6.083, -3.934, 15.154], [-5.069, 3.281, 15.193], [-5.747, 5.295, 15.223], [-3.524, 5.678, 15.221], [-4.62, -1.481, 15.274], [-8.911, 4.81, 15.285], [-7.765, 2.159, 15.285], [-1.962, -0.321, 15.307], [-2.629, 1.691, 15.298], [-5.845, 1.223, 15.304], [-9.292, -0.311, 15.314], [-8.713, -5.092, 15.315], [-9.922, 1.719, 15.326], [-1.615, 4.79, 15.352], [-6.74, -1.926, 15.365], [-4.786, 8.463, 15.371], [-7.26, 4.659, 16.614], [-5.639, 6.956, 16.605], [-2.529, 3.357, 16.624], [-4.165, 1.05, 16.644], [-6.713, -0.227, 16.635], [-9.827, 3.384, 16.655], [-8.302, -2.592, 16.678], [-3.109, 8.242, 16.678], [-5.727, -2.591, 17.742], [-1.574, 1.042, 17.76], [-8.875, 1.045, 17.772], [-4.685, 4.64, 17.736], [-3.205, -1.307, 17.754], [-7.336, -4.916, 17.761], [-6.33, 2.325, 17.74], [-2.149, 5.905, 17.767], [-7.931, -1.213, 19.133], [-3.774, 2.395, 19.129], [-2.731, 9.62, 19.137], [-6.879, 6.002, 19.115], [-5.295, -0.055, 19.116], [-1.116, 3.553, 19.123], [-8.412, 3.563, 19.126], [-4.254, 7.167, 19.122], [-3.111, 0.381, 19.126], [-7.274, -3.236, 19.121], [-6.218, 3.985, 19.118], [-2.075, 7.601, 19.134], [-4.071, -2.72, 19.139], [-8.234, -6.33, 19.12], [-7.196, 0.896, 19.124], [-3.024, 4.494, 19.132], [-5.731, -2.565, 20.484], [-1.56, 1.054, 20.491], [-8.86, 1.049, 20.495], [-4.685, 4.665, 20.486], [-3.188, -1.291, 20.493], [-7.35, -4.905, 20.497], [-6.309, 2.315, 20.486], [-2.142, 5.931, 20.499], [-6.692, -0.245, 21.613], [-2.528, 3.37, 21.614], [-9.827, 3.37, 21.608], [-5.652, 6.98, 21.61], [-4.147, 1.032, 21.614], [-8.321, -2.586, 21.615], [-7.272, 4.639, 21.61], [-3.105, 8.255, 21.616], [-6.784, -1.911, 22.988], [-2.607, 1.706, 22.99], [-9.91, 1.7, 22.992], [-5.74, 5.32, 22.991], [-5.818, 1.188, 22.982], [-1.643, 4.804, 22.98], [-8.94, 4.804, 22.971], [-4.773, 8.405, 22.983], [-1.954, -0.316, 22.963], [-6.118, -3.923, 22.971], [-5.082, 3.3, 22.966], [-9.242, -0.318, 22.967], [-4.59, -1.486, 22.976], [-0.42, 2.133, 22.974], [-7.72, 2.13, 22.962], [-3.548, 5.744, 22.982], [-4.151, 1.035, 24.339], [-8.313, -2.573, 24.351], [-7.28, 4.658, 24.344], [-3.11, 8.253, 24.347], [-6.695, -0.243, 24.349], [-2.528, 3.384, 24.348], [-9.821, 3.377, 24.34], [-5.663, 6.988, 24.348]]}}, {"contact_face": "(011)", "contact_strains_percent": [5.6, 0.6], "area_angstrom2": 105.4, "formula": "B24Cd56Pd81S56", "electron_barrier_eV": 0.39, "hole_barrier_eV": 1.77, "interface_energy_J_per_m2": 0.89, "rough_electron_barrier_at_the_opposite_face_eV": 0.48, "k_mesh": [4, 4, 1], "largest_force_eV_per_angstrom": 0.055, "relaxation_settled": true, "thickest_mixed_layer_angstrom": 0.0, "contact_atoms": 105, "contact_atoms_over_3.6_angstrom_from_the_semiconductors": 71, "structure_from_the_learned_potential": {"lattice_angstrom": [[-2.085, 10.835, 0.0], [-8.341, -7.223, 0.0], [2.386, 2.198, 40.117]], "species": ["B", "B", "B", "B", "Pd", "Pd", "Pd", "Pd", "Pd", "Pd", "Pd", "Pd", "B", "B", "B", "B", "Pd", "Pd", "Pd", "Pd", "Pd", "Pd", "Pd", "Pd", "Pd", "Pd", "Pd", "Pd", "S", "S", "S", "S", "S", "S", "S", "Cd", "Cd", "Cd", "Cd", "Cd", "Cd", "Cd", "S", "S", "S", "S", "S", "S", "S", "Cd", "Cd", "Cd", "Cd", "Cd", "Cd", "Cd", "S", "S", "S", "S", "S", "S", "S", "Cd", "Cd", "Cd", "Cd", "Cd", "Cd", "Cd", "S", "S", "S", "S", "S", "S", "S", "Cd", "Cd", "Cd", "Cd", "Cd", "Cd", "Cd", "S", "S", "S", "S", "S", "S", "S", "Cd", "Cd", "Cd", "Cd", "Cd", "Cd", "Cd", "S", "S", "S", "S", "S", "S", "S", "Cd", "Cd", "Cd", "Cd", "Cd", "Cd", "Cd", "S", "S", "S", "S", "S", "S", "S", "Cd", "Cd", "Cd", "Cd", "Cd", "Cd", "Cd", "S", "S", "S", "S", "Cd", "S", "S", "Cd", "S", "Cd", "Cd", "Cd", "Cd", "Cd", "Pd", "Pd", "Pd", "Pd", "Pd", "Pd", "Pd", "Pd", "Pd", "Pd", "Pd", "Pd", "Pd", "B", "B", "B", "B", "Pd", "Pd", "Pd", "Pd", "Pd", "Pd", "Pd", "Pd", "B", "B", "B", "B", "Pd", "Pd", "Pd", "Pd", "Pd", "Pd", "Pd", "Pd", "Pd", "Pd", "Pd", "Pd", "Pd", "Pd", "Pd", "Pd", "B", "B", "B", "B", "Pd", "Pd", "Pd", "Pd", "Pd", "Pd", "Pd", "Pd", "B", "B", "B", "B", "Pd", "Pd", "Pd", "Pd", "Pd", "Pd", "Pd", "Pd", "Pd", "Pd", "Pd", "Pd", "Pd", "Pd", "Pd", "Pd"], "cartesian_positions_angstrom": [[-6.007, 5.958, -16.771], [-4.083, 1.34, -16.748], [-8.253, -2.266, -16.727], [-1.863, 9.608, -16.712], [-6.168, -2.886, -16.528], [-5.704, 3.815, -16.456], [-1.556, 7.458, -16.497], [-1.996, 0.748, -16.479], [-5.432, 7.705, -15.653], [-1.724, 4.569, -15.576], [-5.856, 0.93, -15.6], [-9.584, 4.119, -15.582], [-7.566, 3.52, -15.394], [-1.402, 2.491, -15.359], [-5.538, -1.16, -15.371], [-3.399, 7.071, -15.346], [-7.717, -1.134, -15.009], [-3.107, 9.219, -14.992], [-7.193, 5.637, -14.948], [-3.586, 2.49, -14.957], [-8.553, 1.744, -14.479], [-3.65, -0.551, -14.471], [-7.86, -4.116, -14.46], [-4.296, 5.424, -14.384], [-1.907, 6.795, -13.95], [-6.238, 3.066, -13.892], [-5.481, -2.563, -13.894], [-1.314, 1.105, -13.832], [-2.069, -1.12, -12.61], [-6.349, 6.044, -12.533], [-4.162, 2.5, -12.494], [-8.191, 2.348, -12.216], [-8.261, -4.798, -12.198], [-6.253, -1.244, -12.059], [-2.179, 5.983, -11.828], [-4.321, 7.327, -11.592], [-4.184, 0.113, -11.56], [-10.309, 3.537, -11.5], [-2.074, 3.501, -11.414], [-8.346, -0.026, -11.356], [-6.163, 3.8, -11.24], [-6.189, -3.642, -11.205], [-4.21, 7.274, -8.987], [-4.147, 0.014, -8.982], [-2.105, 10.818, -8.953], [-2.106, 3.6, -8.86], [-8.34, 0.004, -8.804], [-6.247, 3.628, -8.788], [-6.26, -3.634, -8.729], [-2.139, 6.043, -8.086], [-6.218, -1.163, -8.06], [-2.106, -1.196, -8.053], [-8.384, 2.412, -8.044], [-8.39, -4.856, -8.041], [-4.15, 2.363, -8.034], [-6.195, 6.061, -8.017], [-8.341, -4.816, -5.5], [-2.085, 6.019, -5.5], [-6.256, -1.204, -5.5], [-8.341, 2.408, -5.5], [-2.085, -1.204, -5.5], [-4.17, 2.408, -5.5], [-6.256, 6.019, -5.5], [-6.256, -3.612, -4.666], [-8.341, 0.0, -4.666], [-4.17, 0.0, -4.666], [-6.256, 3.612, -4.666], [0.0, 0.0, -4.666], [-2.085, 3.612, -4.666], [-4.17, 7.223, -4.666], [-6.256, -3.612, -2.112], [-8.341, 0.0, -2.112], [-4.17, 0.0, -2.112], [-6.256, 3.612, -2.112], [0.0, 0.0, -2.112], [-2.085, 3.612, -2.112], [-4.17, 7.223, -2.112], [-8.341, -4.816, -1.277], [-2.085, 6.019, -1.277], [-6.256, -1.204, -1.277], [-8.341, 2.408, -1.277], [-2.085, -1.204, -1.277], [-4.17, 2.408, -1.277], [-6.256, 6.019, -1.277], [-8.341, -4.816, 1.277], [-2.085, 6.019, 1.277], [-6.256, -1.204, 1.277], [-8.341, 2.408, 1.277], [-2.085, -1.204, 1.277], [-4.17, 2.408, 1.277], [-6.256, 6.019, 1.277], [-6.256, -3.612, 2.112], [-8.341, 0.0, 2.112], [-4.17, 0.0, 2.112], [-6.256, 3.612, 2.112], [0.0, 0.0, 2.112], [-2.085, 3.612, 2.112], [-4.17, 7.223, 2.112], [-6.256, -3.612, 4.666], [-8.341, 0.0, 4.666], [-4.17, 0.0, 4.666], [-6.256, 3.612, 4.666], [0.0, 0.0, 4.666], [-2.085, 3.612, 4.666], [-4.17, 7.223, 4.666], [-8.341, -4.816, 5.5], [-2.085, 6.019, 5.5], [-6.256, -1.204, 5.5], [-8.341, 2.408, 5.5], [-2.085, -1.204, 5.5], [-4.17, 2.408, 5.5], [-6.256, 6.019, 5.5], [-4.202, 2.429, 8.039], [-8.192, -4.83, 8.043], [-2.04, 6.034, 8.042], [-2.053, -1.129, 8.056], [-6.331, 5.976, 8.065], [-6.294, -1.224, 8.07], [-8.33, 2.42, 8.104], [-4.202, 7.235, 8.528], [-2.014, 3.546, 8.57], [-4.215, 0.011, 8.807], [-8.315, 0.038, 8.949], [-8.297, -7.181, 8.99], [-6.248, 3.602, 9.007], [-6.213, -3.562, 9.091], [-4.546, 7.003, 11.08], [-1.869, 3.436, 11.115], [-4.257, -0.046, 11.338], [-8.511, -0.044, 11.541], [-2.411, 5.772, 11.641], [-0.062, -0.0, 11.566], [-6.296, 3.315, 11.598], [-2.176, -1.358, 11.882], [-6.205, -3.42, 11.674], [-3.517, 2.103, 12.378], [-6.476, 5.665, 12.444], [-8.516, 2.396, 12.607], [-6.298, -0.84, 12.684], [-8.437, -3.854, 12.897], [-4.082, 7.137, 13.408], [-4.664, -2.787, 13.82], [-0.548, 0.766, 13.823], [-9.476, -0.504, 13.892], [-5.464, 3.083, 13.91], [-2.979, 4.62, 14.446], [-6.514, -4.894, 14.542], [-7.21, 0.985, 14.602], [-2.396, -1.186, 14.665], [-7.283, -2.078, 15.076], [-3.124, 1.546, 15.083], [-9.868, 2.068, 15.153], [-5.646, 5.64, 15.184], [-5.327, 7.817, 15.314], [-1.143, 5.225, 15.33], [-9.597, 4.239, 15.361], [-5.282, 1.608, 15.36], [-5.017, -0.503, 15.562], [-7.579, 3.608, 15.662], [-0.818, 3.094, 15.592], [-3.282, 7.249, 15.868], [-4.666, 3.338, 16.502], [-0.953, 0.312, 16.528], [-5.079, -3.335, 16.522], [-8.825, -0.302, 16.558], [-6.761, -0.858, 16.829], [-6.95, 5.376, 16.884], [-2.608, 2.742, 16.834], [-2.782, 9.038, 17.029], [-6.498, 1.278, 17.184], [-2.337, 4.867, 17.134], [-6.991, -5.394, 17.161], [-2.85, -1.818, 17.24], [-9.109, 2.44, 17.777], [-4.947, 6.059, 17.821], [-7.758, -2.687, 17.748], [-3.609, 0.934, 17.746], [-5.382, -1.237, 18.393], [-1.21, 2.398, 18.402], [-6.72, 3.901, 18.395], [-2.52, 7.484, 18.501], [-7.931, -0.117, 19.141], [-3.779, 3.506, 19.105], [-5.386, -4.229, 19.118], [-1.207, -0.631, 19.099], [-7.668, 2.03, 19.287], [-3.495, 5.645, 19.311], [-3.37, -0.602, 19.236], [-7.541, -4.188, 19.251], [-5.622, 1.514, 19.736], [-1.448, 5.109, 19.73], [-3.161, -2.699, 19.79], [-7.331, -6.287, 19.714], [-9.443, 1.721, 20.51], [-5.29, 5.337, 20.502], [-6.988, -2.463, 20.469], [-2.813, 1.14, 20.451], [-9.223, -0.396, 20.938], [-5.05, 3.23, 20.923], [-4.942, -2.982, 20.973], [-0.768, 0.633, 20.929], [-4.694, -0.824, 21.018], [-0.509, 2.778, 21.039], [-7.221, 3.306, 21.036], [-3.043, 6.882, 21.101], [-7.257, 0.269, 21.779], [-3.092, 3.887, 21.751], [-5.86, -4.834, 21.766], [-1.684, -1.227, 21.734], [-5.539, 7.454, 22.528], [-9.718, 3.858, 22.439], [-4.885, 1.735, 22.448], [-9.045, -1.907, 22.487], [-6.079, -2.2, 23.026], [-1.912, 1.393, 23.012], [-5.65, 4.47, 23.044], [-9.804, 0.838, 23.063]]}, "structure_relaxed_in_r2scan": {"lattice_angstrom": [[-2.085, 10.835, 0.0], [-8.341, -7.223, 0.0], [2.356, 2.233, 40.113]], "species": ["B", "B", "B", "B", "Pd", "Pd", "Pd", "Pd", "Pd", "Pd", "Pd", "Pd", "B", "B", "B", "B", "Pd", "Pd", "Pd", "Pd", "Pd", "Pd", "Pd", "Pd", "Pd", "Pd", "Pd", "Pd", "S", "S", "S", "S", "S", "S", "S", "Cd", "Cd", "Cd", "Cd", "Cd", "Cd", "Cd", "S", "S", "S", "S", "S", "S", "S", "Cd", "Cd", "Cd", "Cd", "Cd", "Cd", "Cd", "S", "S", "S", "S", "S", "S", "S", "Cd", "Cd", "Cd", "Cd", "Cd", "Cd", "Cd", "S", "S", "S", "S", "S", "S", "S", "Cd", "Cd", "Cd", "Cd", "Cd", "Cd", "Cd", "S", "S", "S", "S", "S", "S", "S", "Cd", "Cd", "Cd", "Cd", "Cd", "Cd", "Cd", "S", "S", "S", "S", "S", "S", "S", "Cd", "Cd", "Cd", "Cd", "Cd", "Cd", "Cd", "S", "S", "S", "S", "S", "S", "S", "Cd", "Cd", "Cd", "Cd", "Cd", "Cd", "Cd", "S", "S", "S", "S", "Cd", "S", "S", "Cd", "S", "Cd", "Cd", "Cd", "Cd", "Cd", "Pd", "Pd", "Pd", "Pd", "Pd", "Pd", "Pd", "Pd", "Pd", "Pd", "Pd", "Pd", "Pd", "B", "B", "B", "B", "Pd", "Pd", "Pd", "Pd", "Pd", "Pd", "Pd", "Pd", "B", "B", "B", "B", "Pd", "Pd", "Pd", "Pd", "Pd", "Pd", "Pd", "Pd", "Pd", "Pd", "Pd", "Pd", "Pd", "Pd", "Pd", "Pd", "B", "B", "B", "B", "Pd", "Pd", "Pd", "Pd", "Pd", "Pd", "Pd", "Pd", "B", "B", "B", "B", "Pd", "Pd", "Pd", "Pd", "Pd", "Pd", "Pd", "Pd", "Pd", "Pd", "Pd", "Pd", "Pd", "Pd", "Pd", "Pd"], "cartesian_positions_angstrom": [[-6.027, 5.951, -16.746], [-4.068, 1.332, -16.746], [-8.242, -2.281, -16.727], [-1.849, 9.577, -16.716], [-6.157, -2.917, -16.504], [-5.697, 3.805, -16.473], [-1.555, 7.441, -16.52], [-1.989, 0.742, -16.49], [-5.424, 7.711, -15.656], [-1.733, 4.57, -15.608], [-5.867, 0.94, -15.631], [-9.575, 4.114, -15.611], [-7.56, 3.519, -15.434], [-1.399, 2.49, -15.386], [-5.564, -1.144, -15.413], [-3.396, 7.074, -15.392], [-7.734, -1.12, -15.038], [-3.094, 9.237, -15.021], [-7.186, 5.633, -14.938], [-3.583, 2.476, -14.966], [-8.52, 1.733, -14.488], [-3.648, -0.534, -14.501], [-7.879, -4.106, -14.493], [-4.29, 5.414, -14.424], [-1.944, 6.831, -13.946], [-6.239, 3.097, -13.902], [-5.51, -2.505, -13.894], [-1.308, 1.105, -13.855], [-2.101, -1.099, -12.583], [-6.337, 6.056, -12.512], [-4.182, 2.522, -12.479], [-8.171, 2.351, -12.198], [-8.272, -4.813, -12.198], [-6.238, -1.253, -11.973], [-2.178, 5.963, -11.82], [-4.308, 7.339, -11.612], [-4.188, 0.133, -11.568], [-10.312, 3.52, -11.545], [-2.076, 3.483, -11.41], [-8.351, -0.032, -11.381], [-6.164, 3.808, -11.244], [-6.205, -3.67, -11.221], [-4.209, 7.274, -8.983], [-4.148, 0.02, -8.964], [-2.103, 10.812, -8.966], [-2.099, 3.594, -8.846], [-8.344, 0.006, -8.803], [-6.245, 3.631, -8.782], [-6.261, -3.64, -8.725], [-2.138, 6.042, -8.094], [-6.222, -1.167, -8.072], [-2.102, -1.194, -8.06], [-8.383, 2.414, -8.052], [-8.381, -4.87, -8.047], [-4.151, 2.366, -8.035], [-6.197, 6.064, -8.02], [-8.341, -4.816, -5.5], [-2.085, 6.019, -5.5], [-6.256, -1.204, -5.5], [-8.341, 2.408, -5.5], [-2.085, -1.204, -5.5], [-4.17, 2.408, -5.5], [-6.256, 6.019, -5.5], [-6.256, -3.612, -4.666], [-8.341, 0.0, -4.666], [-4.17, 0.0, -4.666], [-6.256, 3.612, -4.666], [0.0, 0.0, -4.666], [-2.085, 3.612, -4.666], [-4.17, 7.223, -4.666], [-6.256, -3.612, -2.112], [-8.341, 0.0, -2.112], [-4.17, 0.0, -2.112], [-6.256, 3.612, -2.112], [0.0, 0.0, -2.112], [-2.085, 3.612, -2.112], [-4.17, 7.223, -2.112], [-8.341, -4.816, -1.277], [-2.085, 6.019, -1.277], [-6.256, -1.204, -1.277], [-8.341, 2.408, -1.277], [-2.085, -1.204, -1.277], [-4.17, 2.408, -1.277], [-6.256, 6.019, -1.277], [-8.341, -4.816, 1.277], [-2.085, 6.019, 1.277], [-6.256, -1.204, 1.277], [-8.341, 2.408, 1.277], [-2.085, -1.204, 1.277], [-4.17, 2.408, 1.277], [-6.256, 6.019, 1.277], [-6.256, -3.612, 2.112], [-8.341, 0.0, 2.112], [-4.17, 0.0, 2.112], [-6.256, 3.612, 2.112], [0.0, 0.0, 2.112], [-2.085, 3.612, 2.112], [-4.17, 7.223, 2.112], [-6.256, -3.612, 4.666], [-8.341, 0.0, 4.666], [-4.17, 0.0, 4.666], [-6.256, 3.612, 4.666], [0.0, 0.0, 4.666], [-2.085, 3.612, 4.666], [-4.17, 7.223, 4.666], [-8.341, -4.816, 5.5], [-2.085, 6.019, 5.5], [-6.256, -1.204, 5.5], [-8.341, 2.408, 5.5], [-2.085, -1.204, 5.5], [-4.17, 2.408, 5.5], [-6.256, 6.019, 5.5], [-4.202, 2.434, 8.024], [-8.193, -4.824, 8.028], [-2.044, 6.034, 8.029], [-2.053, -1.133, 8.041], [-6.333, 5.98, 8.048], [-6.291, -1.208, 8.054], [-8.326, 2.419, 8.084], [-4.204, 7.234, 8.558], [-2.015, 3.548, 8.586], [-4.207, 0.015, 8.819], [-8.319, 0.039, 8.972], [-8.29, -7.182, 8.985], [-6.25, 3.606, 9.017], [-6.212, -3.546, 9.091], [-4.539, 7.045, 11.091], [-1.848, 3.464, 11.11], [-4.231, 0.01, 11.332], [-8.502, -0.06, 11.532], [-2.437, 5.767, 11.729], [-0.053, 0.018, 11.535], [-6.337, 3.352, 11.583], [-2.164, -1.329, 11.969], [-6.175, -3.382, 11.648], [-3.472, 2.14, 12.444], [-6.495, 5.677, 12.472], [-8.533, 2.375, 12.64], [-6.262, -0.804, 12.715], [-8.388, -3.892, 12.898], [-4.099, 7.134, 13.431], [-4.677, -2.793, 13.847], [-0.519, 0.752, 13.851], [-9.468, -0.521, 13.916], [-5.493, 3.061, 13.901], [-2.992, 4.595, 14.48], [-6.516, -4.912, 14.601], [-7.21, 0.978, 14.631], [-2.415, -1.19, 14.694], [-7.286, -2.096, 15.068], [-3.115, 1.521, 15.098], [-9.862, 2.058, 15.15], [-5.651, 5.622, 15.182], [-5.332, 7.802, 15.349], [-1.141, 5.211, 15.355], [-9.584, 4.215, 15.415], [-5.275, 1.601, 15.384], [-5.024, -0.507, 15.575], [-7.567, 3.592, 15.704], [-0.814, 3.092, 15.601], [-3.289, 7.236, 15.889], [-4.656, 3.334, 16.497], [-0.948, 0.286, 16.554], [-5.079, -3.356, 16.532], [-8.812, -0.312, 16.572], [-6.76, -0.889, 16.831], [-6.931, 5.37, 16.903], [-2.613, 2.725, 16.852], [-2.768, 9.02, 17.019], [-6.497, 1.265, 17.194], [-2.336, 4.862, 17.135], [-6.98, -5.415, 17.196], [-2.833, -1.82, 17.25], [-9.118, 2.461, 17.792], [-4.949, 6.074, 17.824], [-7.784, -2.69, 17.749], [-3.641, 0.936, 17.753], [-5.382, -1.25, 18.4], [-1.21, 2.37, 18.403], [-6.686, 3.889, 18.408], [-2.497, 7.482, 18.497], [-7.937, -0.12, 19.141], [-3.781, 3.502, 19.106], [-5.386, -4.234, 19.132], [-1.216, -0.632, 19.124], [-7.664, 2.044, 19.292], [-3.5, 5.657, 19.319], [-3.389, -0.601, 19.249], [-7.558, -4.192, 19.251], [-5.633, 1.491, 19.742], [-1.458, 5.098, 19.721], [-3.146, -2.705, 19.786], [-7.319, -6.287, 19.736], [-9.451, 1.717, 20.497], [-5.298, 5.322, 20.495], [-6.975, -2.447, 20.436], [-2.808, 1.166, 20.43], [-9.213, -0.399, 20.915], [-5.036, 3.215, 20.902], [-4.931, -3.006, 20.951], [-0.776, 0.619, 20.918], [-4.67, -0.829, 21.029], [-0.496, 2.786, 21.033], [-7.22, 3.307, 21.028], [-3.048, 6.881, 21.084], [-7.255, 0.294, 21.771], [-3.093, 3.916, 21.75], [-5.907, -4.828, 21.776], [-1.736, -1.223, 21.751], [-5.56, 7.435, 22.512], [-9.754, 3.842, 22.43], [-4.864, 1.732, 22.424], [-9.035, -1.886, 22.457], [-6.113, -2.172, 22.995], [-1.936, 1.422, 22.99], [-5.675, 4.475, 23.035], [-9.848, 0.873, 23.035]]}}], "notes_on_the_results": {"notes": ["at electron barriers under 0.18 eV the Fermi level is inside r²SCAN's own conduction band, whose electrons may hold the barrier up", "the search could add or remove atoms at the chemical potentials given, as if from a reservoir, and the interface energy includes what that gained; had the two crystals been their only source, with pure elements left over, the same cells would give 0.95 J/m², or less if those elements reacted in turn", "the calculated gap is 0.2 to 0.4 eV narrower than the measured one"]}, "run_times": ["structure search with the learned potential PET-MAD, 2 runs (217 to 240 atoms): 1,370 to 1,431 s each on 16 vCPUs (AMD EPYC).", "r²SCAN relaxation in our DFT code, 2 runs (217 to 240 atoms): 348 to 366 s each on 60 vCPUs (Intel Xeon).", "r²SCAN single point in our DFT code (240 atoms): 3,106 s on 60 vCPUs (Intel Xeon).", "r²SCAN single point in our DFT code (217 atoms): 352 s on 60 vCPUs (AMD EPYC)."]}